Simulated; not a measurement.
{"formula": "Mg2SnSiP4", "space_group": "I-4", "property": "point defect", "of": {"defect": "Al on Mg's site", "site": ["Mg", "2a", 0, 0, 0]}, "method": {"name": "HSE06 supercell at one k-point, with the atoms held where r²SCAN left them after a search in PBEsol, and corrected for its size", "program": "VASP 6.6.1, with our DFT code for the band gap and the permittivities, and pydefect 0.10.1 for the correction", "known_error": "Twenty donors' levels were 0.13 eV from measured ones on average, but the eight deeper than 0.1 eV were 0.3 off and the worst 1.2."}, "notes": ["Charges from +1 to −1 were calculated, in a supercell of 48 atoms whose images lie 10.7 Å apart. There, at one mean-value k-point, away from Γ, VASP relaxed nine defect structures with PBEsol, and then, with r²SCAN, the best at each charge that the defect held. A relaxation stops, often at its first step in the second functional, once it is predicted to gain under 4 meV more in the first or 8 meV in the second, and that gain is counted. One that runs out of steps may have up to 50 meV left. The size correction (after Kumagai and Oba) uses a static permittivity of 10.3 to 10.9 by axis. Of two sites it is on the one that is lowest at a charge of +1, by 0.22 eV in PBEsol. Its other charges were started only there, and on another site its levels may differ.", "VASP then ran HSE06 on three of the defect's structures and on the perfect cell, with the atoms held. Those are the states that were stable in r²SCAN or might become so, and the hybrid hasn't tested any other charge. The valence-band top is the perfect cell's highest level, moved by r²SCAN's step from its k-point to the true top, and the gap of 2.3 eV is HSE06's by our DFT code. These values leave out spin–orbit coupling, which hardly changes the ground state's gap.", "Only the nearest neighbours are listed, so longer bonds may be left out.", "A shallow level's depth isn't the hybrid's own, since the model takes its mass and permittivity from the study in r²SCAN.", "The remaining notes are on the crystal's structure and ground state.", "The gap in r²SCAN is typically 20 to 30% too narrow, by our tests."], "caution": "Some of these results are doubtful; see the notes after them.", "structure": {"cell": {"a": 5.8, "c": 10.888}, "sites": [["Mg", "2a", 0, 0, 0], ["Mg", "2c", 0, 0.5, 0.25], ["Sn", "2b", 0, 0, 0.5], ["Si", "2d", 0, 0.5, 0.75], ["P", "8g", 0.2287, 0.273, 0.8661]], "relaxed_in": "r²SCAN", "starting_structure": "a calculated one from the Open Quantum Materials Database"}, "values": {"host_band_gap_eV": 2.34, "stable_charges": [1, 0], "further_charges_may_be_stable": true, "transition_levels": [{"charges": "+1/0", "above_valence_band_eV": 2.28, "below_conduction_band_eV": 0.06, "kind": "shallow donor"}]}, "ground_state": {"method": "r²SCAN", "program": "our DFT code", "energy_above_hull_meV_per_atom": 4, "magnetic_order": "none"}, "notes_on_the_results": {"notes": ["As the Fermi level rises through the gap, the defect's charge goes from +1 to 0. (+1/0) is shallow: no deeper state of its electron was found, and a hydrogen-like model with a calculated band mass of 0.47 free-electron masses binds it by roughly 0.058 eV. No negative state was found to be stable in the gap (but no starting structure put a second electron into the first one's distortion).", "Counting from the valence-band top, the study from r²SCAN's energies, in the same gap, has (+1/0) at 2.11 eV. That study's energy at a charge of 0 isn't plain r²SCAN's, whose self-interaction tends to spread a carrier. The trapped electron's energy is taken from its orbital, as calculated in the same structure without that carrier. Not all of that study's levels are settled.", "At a charge of +1, it has 4 P at 2.42 Å, where Mg had 4 P at 2.53 Å.", "At a charge of −1 the extra electrons spread widely from each of the search's usual starting structures that settled in PBEsol, whose conduction band lies too low. So three distorted starting structures were relaxed again at a k-point where that band lies 0.27 eV higher. None gave a settled structure with those electrons localised in the gap. A DX centre isn't ruled out.", "These further numbers aren't settled. Another state at a charge of 0 isn't counted, since a carrier has a wide orbital, which in so small a cell gains too much by exchange with itself. If it is counted, then by HSE06's own states, at +1 and 0, (+1/0) lies 0.05 eV below the conduction-band bottom. The energy of so spread an electron depends on the cell. At its one k-point, the perfect crystal's lowest empty level lies 0.42 eV above the conduction-band bottom, and the electron gains up to 0.12 eV by exchange with itself."]}, "run_times": {"this_property": ["Our DFT code, r²SCAN single point (8 atoms, 4×4×4 k-mesh): 6 s on 4 vCPUs (AMD EPYC).", "Our DFT code, HSE06 single point with band energies (8 atoms, 4×4×4 k-mesh, bands at 2 k-points): 41 s on 16 vCPUs (AMD EPYC).", "Our DFT code, r²SCAN single point with band energies (8 atoms, 5×5×5 k-mesh, bands at 4 k-points): 9 s on 4 vCPUs (AMD EPYC).", "Our DFT code, r²SCAN DFPT Γ-point phonons, permittivity and Born charges with their ground state (8 atoms, 75 k-points, further k-points of its own for the field's response): 23 s on 16 vCPUs (AMD EPYC).", "pydefect, finite-size charge corrections, 15 runs: 2 to 3 s each on 4 vCPUs, summing to 35 s.", "Its runs, timed or not, include those on the perfect crystal, and the semilocal search for the defect's structures."]}}